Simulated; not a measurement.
{"material": "Cr(110) on ZrN(110) (rock salt structure)", "family": "metal films on conducting carbides and nitrides", "design": {"metal": "Cr(110)", "substrate": "ZrN(110)"}, "interface": "Cr(110) on ZrN(110) (rock salt structure)", "metal_structure": "bcc", "model": "A clean film on a clean face, at 0 K. It is strained to a common cell with at least six of its atoms to a layer, and never to a smaller one or a multiple of that, even where the two lattices match, so it usually meets the face at many different sites. The work of adhesion is the work to part them, or twice the metal's surface energy if that is less. The contact angle follows from it by the Young–Dupré equation.", "method": "r²SCAN+rVV10 with PAW at 450 eV, in our DFT code. The learned potential PET-MAD searched for the face's reconstruction and the film's placing, and DFT relaxed the lowest that it found, with the ceramic's lower half held and the film's outer layers rigid. There is no dipole correction. Each material's crystal and surface energy, and an insulator's band edges, were calculated once beforehand, and aren't among this design's timed runs.", "check_against_measurements": {"summary": "The work of adhesion was compared with published wetting, mostly read at second hand (Samsonov 1980, Xiao 1996, Nicholas 1998, Frage 2002, and others). Nearly all is of liquid drops, whose works were divided by 0.78, the median ratio of the liquids' measured tensions to the calculated surface energies. Only six pairs on these crystals were scored, too few for a verdict. Changes between Ag, Cu, Co and Ni on TiN were 0.89 J/m² off, against 1.68 for predicting none. The one change of substrate was 2.7 J/m² off, against a single doubtful angle for Co on ZrN, so the least change is supported only for a change of metal. On TiN and TiC, Ag, Cu, Co and Sn came out 0.5 to 1.2 J/m² too high. Pairs that reacted in the laboratory or were disputed were left out, though some are allowed here, such as Co on TiC. The angle was not scored, and the height is unchecked. Those six are all on the rock salt structure. Two that were found later, Cu on Mo₂C and Ag on Ti₂SnC, were missed by 0.1 and 0.2 J/m². The second was calculated to wet fully, so its value is just twice silver's surface energy. The other structures are unchecked, as are films of Sb, Bi and compounds.", "properties": {"work of adhesion": {"bar": "missed, with an error in a change of 1.30 J/m² where at most 0.45 was allowed, on 4 independent changes where 8 were needed", "least_change_taken_as_resolved": "1.5 J/m²"}}}, "warnings": ["This method makes chromium far too magnetic, with 2.4 to 2.8 μB inside test films and a lattice constant of 2.945 Å in our DFT code, and 2.7 μB and 2.950 Å for the crystal in VASP, against a measured 0.62 μB and 2.884 Å (as quoted by Harris-Lee et al. 2021, arXiv:2103.02532). Held nonmagnetic, in cells of other strains, its surface energy was a quarter higher, and its work to part about 0.1 J/m² higher on three oxides and 1.0 higher on one nitride. So its values needn't be real chromium's.", "The pair was screened for reactions by a potential with no spin, which can miss this metal's."], "caution": "Some of these results are doubtful; see the notes after them.", "work_of_adhesion_J_per_m2": 4.05, "work_to_part_J_per_m2": 4.05, "work_to_part_before_sides_relax_J_per_m2": 4.78, "work_to_part_by_PET_MAD_J_per_m2": 3.87, "contact_angle_degrees": 73, "metal_surface_energy_J_per_m2": 3.13, "ceramic_surface_energy_mean_of_both_faces_J_per_m2": 3.06, "first_layer_above_highest_ceramic_atom_angstrom": 2.14, "first_layer_to_nearest_ceramic_atom": {"Cr–Zr": {"least_angstrom": 2.6, "mean_angstrom": 2.9}, "Cr–N": {"least_angstrom": 2.04, "mean_angstrom": 2.8}}, "area_angstrom2": 44.4, "film_principal_strains": [-0.0483, -0.0483], "angle_as_laid_between_film_shortest_in_plane_bond_and_face_shortest_repeat_degrees": 0.0, "k_mesh": [5, 3, 1], "structure_relaxed_by_PET_MAD": {"cell_angstrom": [[3.237, 4.577, 0.0], [-6.473, 4.577, 0.0], [0.0, 0.0, 27.27]], "elements": ["Zr", "Zr", "Zr", "N", "N", "N", "Zr", "Zr", "Zr", "N", "N", "N", "Zr", "Zr", "Zr", "N", "N", "N", "Zr", "Zr", "Zr", "N", "N", "N", "Zr", "Zr", "Zr", "N", "N", "N", "Zr", "Zr", "Zr", "N", "N", "N", "Cr", "Cr", "Cr", "Cr", "Cr", "Cr", "Cr", "Cr", "Cr", "Cr", "Cr", "Cr", "Cr", "Cr", "Cr", "Cr", "Cr", "Cr", "Cr", "Cr", "Cr", "Cr", "Cr", "Cr", "Cr", "Cr", "Cr", "Cr", "Cr", "Cr", "Cr", "Cr"], "positions_angstrom": [[-1.617, 6.868, 5.529], [1.619, 2.29, 5.529], [-1.617, 2.29, 5.529], [-1.617, 4.578, 5.5], [-4.854, 4.578, 5.5], [1.619, 4.578, 5.5], [-3.235, 4.578, 6.931], [-6.472, 4.578, 6.931], [0.001, 4.578, 6.931], [-3.236, 6.867, 6.994], [0.001, 2.29, 6.994], [-3.236, 2.29, 6.994], [-1.618, 6.866, 8.634], [1.618, 2.289, 8.634], [-1.618, 2.289, 8.634], [-1.618, 4.577, 8.634], [-4.855, 4.577, 8.634], [1.618, 4.577, 8.634], [-3.236, 4.581, 10.251], [-0.006, -0.002, 10.251], [-0.003, 4.578, 10.274], [-3.237, 6.866, 10.312], [-0.011, 2.288, 10.288], [-3.226, 2.289, 10.289], [-1.606, 6.86, 11.936], [-4.877, 6.872, 11.935], [-1.623, 2.289, 11.952], [-1.636, 4.578, 11.894], [-4.858, 4.575, 11.892], [1.63, 4.573, 11.894], [-3.259, 4.611, 13.462], [0.014, -0.036, 13.462], [-0.005, 4.574, 13.465], [-3.238, 6.863, 13.398], [-0.064, 2.283, 13.563], [-3.173, 2.285, 13.563], [-0.767, 6.91, 15.39], [-4.139, 9.095, 15.852], [0.908, 9.196, 15.853], [-2.473, 11.389, 15.39], [-1.616, 9.147, 15.783], [1.618, 6.862, 15.081], [-3.24, 6.865, 15.402], [0.002, 4.569, 15.936], [-2.4, 7.98, 17.65], [0.783, 5.767, 17.674], [-0.831, 10.31, 17.649], [2.461, 7.945, 17.674], [0.028, 7.968, 17.64], [-3.258, 10.322, 17.643], [-1.658, 5.753, 17.673], [-4.81, 7.96, 17.672], [-0.808, 6.853, 19.687], [-4.044, 9.141, 19.687], [0.81, 9.141, 19.687], [-2.426, 11.43, 19.687], [-1.617, 9.141, 19.687], [1.619, 6.853, 19.687], [-3.235, 6.853, 19.687], [0.001, 4.564, 19.687], [-2.426, 7.997, 21.769], [0.81, 5.708, 21.769], [-0.808, 10.286, 21.769], [2.428, 7.997, 21.769], [0.001, 7.997, 21.77], [-3.235, 10.286, 21.77], [-1.617, 5.708, 21.77], [-4.854, 7.997, 21.77]]}, "structure_relaxed_by_DFT": {"cell_angstrom": [[3.237, 4.577, 0.0], [-6.473, 4.577, 0.0], [0.0, 0.0, 27.27]], "elements": ["Zr", "Zr", "Zr", "N", "N", "N", "Zr", "Zr", "Zr", "N", "N", "N", "Zr", "Zr", "Zr", "N", "N", "N", "Zr", "Zr", "Zr", "N", "N", "N", "Zr", "Zr", "Zr", "N", "N", "N", "Zr", "Zr", "Zr", "N", "N", "N", "Cr", "Cr", "Cr", "Cr", "Cr", "Cr", "Cr", "Cr", "Cr", "Cr", "Cr", "Cr", "Cr", "Cr", "Cr", "Cr", "Cr", "Cr", "Cr", "Cr", "Cr", "Cr", "Cr", "Cr", "Cr", "Cr", "Cr", "Cr", "Cr", "Cr", "Cr", "Cr"], "positions_angstrom": [[-1.617, 6.868, 5.529], [1.619, 2.29, 5.529], [-1.617, 2.29, 5.529], [-1.617, 4.578, 5.5], [-4.854, 4.578, 5.5], [1.619, 4.578, 5.5], [-3.235, 4.578, 6.931], [-6.472, 4.578, 6.931], [0.001, 4.578, 6.931], [-3.236, 6.867, 6.994], [0.001, 2.29, 6.994], [-3.236, 2.29, 6.994], [-1.618, 6.866, 8.634], [1.618, 2.289, 8.634], [-1.618, 2.289, 8.634], [-1.618, 4.577, 8.634], [-4.855, 4.577, 8.634], [1.618, 4.577, 8.634], [-3.237, 4.586, 10.276], [0.001, -0.008, 10.276], [0.0, 4.578, 10.281], [-3.236, 6.866, 10.286], [-0.004, 2.289, 10.267], [-3.232, 2.289, 10.267], [-1.599, 6.87, 11.932], [-4.873, 6.862, 11.932], [-1.618, 2.289, 11.907], [-1.624, 4.577, 11.881], [-4.854, 4.577, 11.895], [1.625, 4.577, 11.881], [-3.243, 4.606, 13.427], [0.007, -0.031, 13.427], [0.0, 4.576, 13.436], [-3.236, 6.865, 13.392], [-0.042, 2.291, 13.496], [-3.194, 2.284, 13.496], [-0.778, 6.906, 15.47], [-4.107, 9.171, 15.94], [0.872, 9.135, 15.94], [-2.457, 11.399, 15.47], [-1.617, 9.153, 15.878], [1.619, 6.865, 14.913], [-3.235, 6.864, 15.431], [0.001, 4.576, 16.036], [-2.421, 7.99, 17.89], [0.804, 5.757, 17.92], [-0.814, 10.315, 17.89], [2.435, 7.97, 17.919], [0.003, 7.998, 17.916], [-3.238, 10.306, 17.917], [-1.633, 5.749, 17.92], [-4.838, 7.978, 17.92], [-0.808, 6.864, 20.038], [-4.044, 9.152, 20.038], [0.81, 9.152, 20.038], [-2.426, 11.441, 20.038], [-1.617, 9.152, 20.038], [1.619, 6.864, 20.038], [-3.235, 6.864, 20.038], [0.001, 4.575, 20.038], [-2.426, 8.008, 22.12], [0.81, 5.719, 22.12], [-0.808, 10.296, 22.12], [2.428, 8.008, 22.12], [0.001, 8.008, 22.12], [-3.235, 10.296, 22.12], [-1.617, 5.719, 22.12], [-4.854, 8.008, 22.12]]}, "notes_on_the_results": {"known_limit": "The work to part is the strained film's, while the metal's surface energy is the unstrained one. The contact angle, the cap on the work of adhesion and any interface energy therefore mix the two, and may be biased where the strain changes the film's area by over 5%, as it does in this cell. The size of that bias wasn't calculated. Some atoms of the film's first layer have been pulled away from its other layers, to over 1.3 times their distance as laid. Parting the film just behind that layer wasn't calculated."}, "run_times": ["search of a film's placings with PET-MAD (68 atoms): 38 s on 16 vCPUs (Intel Xeon).", "r²SCAN+rVV10 relaxation of a slab in our DFT code, 6 runs (32 to 68 atoms): 46 to 767 s each on 16 vCPUs (AMD EPYC, Intel Xeon)."]}